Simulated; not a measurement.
{"formula": "NiGe", "space_group": "Pnma", "property": "dilute substitutional solute", "of": {"solute": "Al"}, "method": {"name": "r²SCAN supercell, relaxed in a fixed cell and corrected for its strain", "program": "dft", "known_error": "In pure non-magnetic metals, plain r²SCAN missed 22 measured heats of solution by 0.13 eV on average and up to 0.5, 32 changes of volume by 0.6 Å³ and up to 3.8, with transition metals' the worst, and 18 bindings with a vacancy by 0.07 eV and up to 0.2, and all three heats at saturation were 0.3 to 0.7 eV too high; no compound was checked."}, "notes": ["One atom of Al took the place of one of Ge or Ni in a supercell of 64 atoms that repeats every 10.5 Å, and the atoms were relaxed in the fixed cell. Each of two unlike sites was calculated.", "No site between the atoms was calculated. Each relaxation kept its starting symmetry, so a lower form with less would have been missed. Zero-point motion and the entropy of vibrations are left out."], "structure": {"cell": {"a": 5.317, "b": 3.443, "c": 5.807}, "sites": [["Ni", "4c", 0.0049, 0.25, 0.1924], ["Ge", "4c", 0.1906, 0.25, 0.5857]], "relaxed_in": "r²SCAN", "starting_structure": "a measured one from the Crystallography Open Database"}, "values": {"replaces": "Ge", "heat_of_solution_from_its_element_eV": -0.68, "chemical_potential_of_the_replaced_atom_for_that_heat_from_its_element_eV": -0.23, "heat_of_solution_at_saturation_eV": 0.37, "change_of_volume_Å3_per_solute_atom": -1.2}, "ground_state": {"method": "r²SCAN", "program": "dft", "energy_above_hull_meV_per_atom": 0, "magnetic_order": "none"}, "notes_on_the_results": {"notes": ["Its heat of solution on Ge is −0.68 eV, counted from fcc Al (space group Fm-3m), so dissolving it gives off heat. That is for the growth of the host that favours the solute most, with a chemical potential, counted from the element at 0 K, of −0.23 eV for Ge, in equilibrium with solid Ni₃Ge₂ (structure by analogy). It would be 0.95 eV on Ni, in the growth that favours each. At saturation the heat on Ge is 0.37 eV, with chemical potentials, counted from the elements at 0 K, of −0.83 eV for Al and 0.00 eV for Ge, in equilibrium with solid NiAl from the Materials Project. The higher that is, the less dissolves.", "Relaxing moves the nearest atoms: 6 Ni by 0.03 Å outwards on average. By the cell's stress and the host's bulk modulus, each atom of Al would shrink the crystal by 1.2 Å³, or 9% of a mean atom's volume. No moment was put on the solute."]}, "run_times": {"this_property": ["Choice of a supercell: 3 s on 16 vCPUs (Intel Xeon).", "r²SCAN single point, 7 runs: from 8 s (8 atoms, 1,536 k-points) to 5.4 min (64 atoms, 192 k-points) on 16 vCPUs, summing to 15 min.", "r²SCAN relaxation in a fixed cell, 4 runs (64 atoms, 3×3×3 k-mesh): from 83 s (4 steps) to 1.7 min (5 steps) on 16 vCPUs (AMD EPYC), summing to 6.1 min.", "Together these used 5.7 vCPU-hours.", "Its runs, timed or not, include those on the perfect crystal, but not any shared ones behind its elements' energies and its competing phases."]}}